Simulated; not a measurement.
{"series": "AlN with n Ga on cation sites and n La on cation sites, in a cell of 48 formula units, stress-free", "what_changes": "the number n", "about": "These values are gathered from the members' own records, and the series may have further members that aren't given here. A pair of members is compared in the methods that have both. The methods disagree on it if two put it in opposite orders, each by more than any stated margin, and it's otherwise too close to tell if one is within that margin. Signs are counted likewise. A percentage is null where the mean size is within the margin. Agreement between methods doesn't show that they're right.", "quantities": [{"quantity": "the rock salt phase's energy over the wurtzite phase's, in meV per formula unit"}, {"quantity": "the wurtzite phase's gap, in eV", "methods_and_checks": ["DFT, from structures that the learned potential PET-MAD proposed. Each semilocal functional has its own relaxations, and any other method is a single point on those of r²SCAN+rVV10. The gap counts a defect's level. The nearest checks against measurements follow. The HSE06 gap, against AlScN, AlBN, AlYN and ZnMgO films: 12% off on 13 values (mark 10%); the changes are 39% off; 7 of 8 go the right way. This missed our marks."], "agreement": {"margin": 0.03, "all methods": {"on_each_pair's_order": {"agree": 10, "disagree": 0}}}}, {"quantity": "the barrier to uniform reversal by the layered hexagonal structure, in meV per formula unit"}, {"quantity": "the barrier on the lowest free path found, in meV per formula unit"}, {"quantity": "the polarisation that reverses by the layered hexagonal structure, in μC/cm²", "methods_and_checks": ["DFT, from structures that the learned potential PET-MAD proposed. Each semilocal functional has its own relaxations, and any other method is a single point on those of r²SCAN+rVV10. The nearest checks against measurements follow, for r²SCAN+rVV10. The polarisation, against the remanent one of AlScN, AlBN, AlYN, AlGdN, GaScN and ZnMgO films: 7% off on 15 values (mark 10%); the changes are 37% off; 6 of 6 go the right way. This met our marks."], "agreement": {"margin": 0.3, "all methods": {"on_each_pair's_order": {"agree": 10, "disagree": 0}}}}]}